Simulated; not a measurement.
{"material": "ZrVSi on SiGe(110)", "family": "metallic compounds on silicon and germanium", "design": {"semiconductor": "SiGe", "face": "(110)", "contact": "ZrVSi"}, "name": "ZrVSi on SiGe(110)", "semiconductor": "SiGe", "semiconductor_face": "(110)", "contact": "ZrVSi", "contact_structure": "relaxed from COD 9008332", "contact_space_group": "P4/nmm", "spin": "none, so any magnetic order is left out", "terminating_element": null, "segregated_element": null, "method": "Periodic cells of alternating semiconductor and contact, each with two interfaces and its own orientation of the contact, which takes the strain. The learned potential PET-MAD chose each cell's endings and arrangement. Our DFT code then relaxed all but the semiconductor's middle in r²SCAN (PAW, 480 eV). A barrier joins r²SCAN's Fermi level to the bulk's HSE06 band edges through the electrostatic potential in that middle, with spin–orbit coupling in the valence edge. It and the interface energy are means of the cell's two interfaces. The interface energy is against the bulk semiconductor and the strained contact, whose strain energy is the learned potential's, at the chemical potentials given, and against the pure element for any added atoms. A relaxation has settled once its forces are under 0.12 eV/Å and the next step promises under 0.03 eV, or once they are under 0.35 eV/Å and two steps have gained under 0.03 eV.", "check_against_measurements": {"summary": "This method failed its comparison with measurements on such contacts. Against published barriers of 12 compound contacts on Si and Ge, half of them sputtered nitrides and most with one reading, it was 0.30 eV off (root mean square). The difference between two contacts was 0.36 eV off, which is worse than the 0.26 eV of predicting none, and had the right sign in only 7 of 18 pairs that differ by 0.2 eV or more. Three of the nitrides, including the worst miss, had an amorphous layer at the interface, which the calculation lacks, but it fails without them too. SiGe and interface energies are unchecked. So these values are this method's, and aren't known to be a real contact's.", "properties": {}}, "notes": ["every interface is clean and at 0 K; the search lets the outer 3 to 4 Å of each crystal mix, which for a reactive metal can take up most or all of the contact, as that may be only 11 Å thick", "the search is short and can miss the lowest arrangement, and the barriers have no image lowering or band bending", "the k-mesh is shifted to leave out the zone's centre, so states at a band's very edge aren't sampled; a negative barrier means that the Fermi level lies in the band, and its size is rough", "VASP supplied the band edges' small steps from the k-mesh to the true extrema, and the spin–orbit shift", "SiGe is an ordered crystal, which stands for the alloy with equal parts"], "caution": "Some of these results are doubtful; see the notes after them.", "electron_barrier_eV": 0.58, "hole_barrier_eV": 0.45, "hse06_band_gap_eV": 1.03, "interface_energy_J_per_m2": 0.89, "values_are": "means over the cells", "cells_without_a_result": 0, "barrier_standard_error_eV": 0.08, "barrier_standard_error_is": "from the 0.14 eV by which such a contact's cells usually scatter", "chemical_potentials_against_the_elements_eV": {"Si": 0.01, "Ge": 0.01, "Zr": -1.23, "V": -1.23}, "cells": [{"contact_face": "(001)", "contact_strains_percent": [6.6, 0.5], "area_angstrom2": 87.0, "formula": "Ge53Si87V24Zr37", "electron_barrier_eV": 0.46, "hole_barrier_eV": 0.57, "interface_energy_J_per_m2": 0.73, "rough_electron_barriers_at_the_semiconductors_upper_and_lower_faces_from_the_field_in_its_middle_eV": [0.58, 0.34], "k_mesh": [4, 2, 1], "largest_force_eV_per_angstrom": 0.071, "relaxation_settled": true, "thickest_mixed_layer_angstrom": 0.6, "contact_atoms": 97, "contact_atoms_over_3.6_angstrom_from_the_semiconductors": 72, "structure_from_the_learned_potential": {"lattice_angstrom": [[7.841, 0.0, 0.0], [0.0, 11.089, 0.0], [-3.802, 1.21, 44.953]], "species": ["Zr", "Zr", "Zr", "Zr", "Zr", "Zr", "Zr", "Zr", "Zr", "Zr", "Zr", "Zr", "Si", "Si", "Si", "Si", "Si", "Si", "Si", "Si", "Ge", "Ge", "Si", "Si", "Ge", "Ge", "Ge", "Ge", "Si", "Si", "Ge", "Ge", "Si", "Si", "Si", "Si", "Si", "Si", "Ge", "Ge", "Ge", "Ge", "Si", "Si", "Si", "Si", "Ge", "Ge", "Ge", "Ge", "Si", "Si", "Si", "Si", "Ge", "Ge", "Ge", "Ge", "Si", "Si", "Si", "Si", "Ge", "Ge", "Ge", "Ge", "Si", "Si", "Si", "Si", "Ge", "Ge", "Ge", "Ge", "Si", "Si", "Si", "Si", "Ge", "Ge", "Ge", "Ge", "Si", "Si", "Si", "Si", "Ge", "Ge", "Ge", "Ge", "Si", "Si", "Si", "Si", "Ge", "Ge", "Ge", "Ge", "Ge", "Ge", "Si", "Ge", "Si", "Ge", "Si", "Si", "Si", "Ge", "Si", "Ge", "Ge", "Si", "Si", "Ge", "Ge", "Ge", "Zr", "Si", "Si", "Ge", "Ge", "Ge", "Si", "Si", "Si", "Si", "Si", "Si", "Si", "Zr", "Zr", "Zr", "Zr", "Zr", "Zr", "Zr", "Zr", "Zr", "Zr", "Zr", "Zr", "Si", "Si", "Si", "Si", "Si", "Si", "V", "V", "V", "V", "V", "V", "V", "V", "V", "V", "V", "V", "Si", "Si", "Si", "Si", "Si", "Si", "Zr", "Zr", "Zr", "Zr", "Zr", "Zr", "Zr", "Zr", "Zr", "Zr", "Zr", "Zr", "Si", "Si", "Si", "Si", "Si", "Si", "V", "V", "V", "V", "V", "V", "V", "V", "V", "V", "V", "V", "Si", "Si", "Si", "Si", "Si", "Si"], "cartesian_positions_angstrom": [[2.841, 9.613, -16.475], [6.761, 9.613, -16.475], [2.822, 2.258, -16.448], [6.742, 2.258, -16.448], [6.766, 5.931, -16.366], [2.845, 5.931, -16.365], [0.882, 4.104, -14.312], [4.802, 4.104, -14.312], [0.895, 7.781, -14.313], [4.815, 7.781, -14.313], [4.754, 0.386, -14.266], [0.833, 0.386, -14.266], [2.805, 9.696, -13.83], [6.726, 9.696, -13.83], [2.818, 2.205, -13.766], [6.738, 2.205, -13.766], [6.786, 5.965, -13.546], [2.866, 5.965, -13.546], [2.297, 8.057, -11.94], [6.218, 8.057, -11.94], [4.225, 9.634, -11.824], [0.305, 9.634, -11.824], [1.796, 2.845, -11.76], [5.717, 2.845, -11.76], [7.62, 4.307, -11.685], [3.7, 4.306, -11.685], [1.869, 1.355, -9.859], [5.79, 1.355, -9.859], [7.773, 11.049, -9.883], [3.852, 11.049, -9.883], [2.058, 6.948, -9.779], [5.979, 6.948, -9.779], [4.008, 5.594, -9.714], [0.088, 5.594, -9.714], [1.972, 2.74, -7.87], [5.893, 2.74, -7.87], [1.956, 8.351, -7.849], [5.876, 8.351, -7.849], [7.829, 9.733, -7.861], [3.908, 9.733, -7.861], [3.942, 4.132, -7.824], [0.022, 4.132, -7.824], [0.007, 0.006, -5.883], [-0.003, 5.543, -5.879], [3.928, 0.006, -5.883], [3.918, 5.543, -5.879], [5.878, 6.937, -5.894], [5.892, 1.385, -5.885], [1.958, 6.937, -5.894], [1.971, 1.385, -5.885], [1.96, 2.772, -3.921], [1.96, 8.317, -3.921], [5.881, 2.772, -3.921], [5.881, 8.317, -3.921], [0.0, 9.703, -3.921], [0.0, 4.158, -3.921], [3.921, 9.703, -3.921], [3.921, 4.158, -3.921], [3.921, 5.545, -1.96], [3.921, 0.0, -1.96], [0.0, 5.545, -1.96], [0.0, 0.0, -1.96], [1.96, 1.386, -1.96], [1.96, 6.931, -1.96], [5.881, 1.386, -1.96], [5.881, 6.931, -1.96], [5.881, 8.317, 0.0], [5.881, 2.772, 0.0], [1.96, 8.317, 0.0], [1.96, 2.772, 0.0], [3.921, 4.158, 0.0], [3.921, 9.703, 0.0], [0.0, 4.158, 0.0], [0.0, 9.703, 0.0], [0.0, 0.0, 1.96], [0.0, 5.545, 1.96], [3.921, 0.0, 1.96], [3.921, 5.545, 1.96], [5.881, 6.931, 1.96], [5.881, 1.386, 1.96], [1.96, 6.931, 1.96], [1.96, 1.386, 1.96], [1.96, 2.772, 3.921], [1.96, 8.317, 3.921], [5.881, 2.772, 3.921], [5.881, 8.317, 3.921], [0.0, 9.703, 3.921], [0.0, 4.158, 3.921], [3.921, 9.703, 3.921], [3.921, 4.158, 3.921], [3.914, 5.549, 5.88], [3.904, -0.029, 5.918], [0.018, 5.563, 5.866], [-0.002, -0.001, 5.884], [1.962, 1.377, 5.877], [1.973, 6.961, 5.924], [5.863, 1.367, 5.871], [5.882, 6.925, 5.874], [0.002, 4.119, 7.769], [3.898, 4.171, 7.843], [5.877, 2.795, 7.791], [-0.001, 9.705, 7.853], [5.876, 8.314, 7.83], [3.929, 9.684, 7.924], [1.974, 2.743, 7.846], [1.938, 8.316, 7.945], [7.694, 5.491, 9.709], [6.033, 1.416, 9.722], [3.813, 5.616, 9.783], [5.834, 6.972, 9.82], [2.053, 1.298, 9.779], [4.098, 11.113, 9.888], [0.041, 10.988, 9.902], [1.775, 6.888, 9.907], [0.007, 4.108, 11.642], [3.923, 4.127, 11.651], [6.882, 8.962, 11.725], [5.828, 2.726, 11.727], [1.91, 2.704, 11.729], [4.75, 10.714, 12.21], [1.17, 10.717, 12.219], [4.723, 7.225, 12.249], [1.115, 7.23, 12.301], [0.967, 5.274, 13.674], [4.955, 1.621, 13.678], [1.009, 1.619, 13.697], [4.899, 5.254, 13.718], [1.011, 8.964, 13.862], [4.9, 8.989, 13.884], [6.908, 10.832, 14.381], [6.846, 7.125, 14.383], [2.953, 3.439, 14.361], [6.878, 3.445, 14.372], [2.972, 10.853, 14.409], [2.928, 7.115, 14.423], [4.925, 1.604, 16.459], [0.984, 5.283, 16.465], [1.006, 1.608, 16.47], [4.904, 5.279, 16.482], [0.992, 8.985, 16.546], [4.917, 8.996, 16.553], [6.867, 7.128, 17.229], [6.873, 3.44, 17.199], [6.882, 10.848, 17.225], [2.947, 7.126, 17.242], [2.952, 3.44, 17.199], [2.957, 10.85, 17.235], [4.91, 7.122, 18.956], [4.91, 3.437, 18.933], [4.915, 10.857, 18.953], [0.984, 7.121, 18.954], [0.989, 3.44, 18.933], [0.99, 10.855, 18.955], [6.873, 8.991, 19.005], [6.872, 5.27, 18.995], [6.872, 1.611, 18.996], [2.951, 8.991, 19.009], [2.949, 5.266, 18.998], [2.953, 1.614, 18.999], [4.915, 8.989, 20.709], [4.914, 5.28, 20.711], [4.915, 1.6, 20.716], [0.993, 8.987, 20.71], [0.993, 5.281, 20.712], [0.994, 1.601, 20.716], [6.875, 7.136, 21.474], [6.875, 3.443, 21.482], [6.876, 10.84, 21.479], [2.955, 7.136, 21.473], [2.955, 3.443, 21.482], [2.955, 10.84, 21.479], [4.915, 8.988, 23.554], [4.915, 5.294, 23.554], [4.914, 1.598, 23.561], [0.995, 8.987, 23.554], [0.994, 5.294, 23.554], [0.994, 1.598, 23.561], [6.874, 7.139, 24.312], [6.873, 3.45, 24.322], [6.873, 10.833, 24.323], [2.954, 7.139, 24.312], [2.953, 3.45, 24.322], [2.952, 10.833, 24.323], [4.912, 7.136, 26.027], [4.91, 3.458, 26.032], [4.909, 10.829, 26.03], [0.992, 7.136, 26.027], [0.99, 3.458, 26.032], [0.989, 10.829, 26.03], [6.876, 8.969, 26.082], [6.873, 5.308, 26.086], [6.87, 1.602, 26.08], [2.956, 8.969, 26.082], [2.952, 5.308, 26.086], [2.949, 1.602, 26.08], [4.925, 8.969, 27.812], [4.913, 5.308, 27.818], [4.908, 1.599, 27.824], [1.004, 8.969, 27.812], [0.993, 5.308, 27.818], [0.987, 1.599, 27.824]]}, "structure_relaxed_in_r2scan": {"lattice_angstrom": [[7.841, 0.0, 0.0], [0.0, 11.089, 0.0], [-3.684, 1.268, 44.926]], "species": ["Zr", "Zr", "Zr", "Zr", "Zr", "Zr", "Zr", "Zr", "Zr", "Zr", "Zr", "Zr", "Si", "Si", "Si", "Si", "Si", "Si", "Si", "Si", "Ge", "Ge", "Si", "Si", "Ge", "Ge", "Ge", "Ge", "Si", "Si", "Ge", "Ge", "Si", "Si", "Si", "Si", "Si", "Si", "Ge", "Ge", "Ge", "Ge", "Si", "Si", "Si", "Si", "Ge", "Ge", "Ge", "Ge", "Si", "Si", "Si", "Si", "Ge", "Ge", "Ge", "Ge", "Si", "Si", "Si", "Si", "Ge", "Ge", "Ge", "Ge", "Si", "Si", "Si", "Si", "Ge", "Ge", "Ge", "Ge", "Si", "Si", "Si", "Si", "Ge", "Ge", "Ge", "Ge", "Si", "Si", "Si", "Si", "Ge", "Ge", "Ge", "Ge", "Si", "Si", "Si", "Si", "Ge", "Ge", "Ge", "Ge", "Ge", "Ge", "Si", "Ge", "Si", "Ge", "Si", "Si", "Si", "Ge", "Si", "Ge", "Ge", "Si", "Si", "Ge", "Ge", "Ge", "Zr", "Si", "Si", "Ge", "Ge", "Ge", "Si", "Si", "Si", "Si", "Si", "Si", "Si", "Zr", "Zr", "Zr", "Zr", "Zr", "Zr", "Zr", "Zr", "Zr", "Zr", "Zr", "Zr", "Si", "Si", "Si", "Si", "Si", "Si", "V", "V", "V", "V", "V", "V", "V", "V", "V", "V", "V", "V", "Si", "Si", "Si", "Si", "Si", "Si", "Zr", "Zr", "Zr", "Zr", "Zr", "Zr", "Zr", "Zr", "Zr", "Zr", "Zr", "Zr", "Si", "Si", "Si", "Si", "Si", "Si", "V", "V", "V", "V", "V", "V", "V", "V", "V", "V", "V", "V", "Si", "Si", "Si", "Si", "Si", "Si"], "cartesian_positions_angstrom": [[2.723, 9.546, -16.383], [6.644, 9.547, -16.383], [2.707, 2.208, -16.423], [6.628, 2.208, -16.423], [6.652, 5.875, -16.271], [2.732, 5.875, -16.271], [0.778, 4.007, -14.294], [4.699, 4.007, -14.294], [0.746, 7.741, -14.219], [4.666, 7.74, -14.219], [4.618, 0.347, -14.257], [0.697, 0.346, -14.258], [2.644, 9.682, -13.738], [6.565, 9.682, -13.739], [2.703, 2.147, -13.727], [6.624, 2.147, -13.727], [6.668, 5.88, -13.478], [2.747, 5.88, -13.478], [2.437, 7.889, -12.036], [6.358, 7.89, -12.036], [4.298, 9.681, -11.91], [0.378, 9.682, -11.91], [1.843, 2.929, -11.7], [5.763, 2.929, -11.7], [7.628, 4.372, -11.629], [3.707, 4.372, -11.629], [1.857, 1.354, -9.881], [5.777, 1.354, -9.881], [7.77, 11.03, -9.885], [3.85, 11.03, -9.884], [2.156, 7.003, -9.779], [6.077, 7.003, -9.78], [4.101, 5.638, -9.684], [0.18, 5.638, -9.684], [2.005, 2.737, -7.879], [5.925, 2.736, -7.879], [1.992, 8.383, -7.841], [5.912, 8.383, -7.842], [7.861, 9.752, -7.846], [3.94, 9.752, -7.846], [3.98, 4.133, -7.831], [0.059, 4.133, -7.831], [0.033, 0.021, -5.874], [0.008, 5.538, -5.882], [3.954, 0.022, -5.874], [3.93, 5.539, -5.882], [5.887, 6.938, -5.904], [5.916, 1.397, -5.885], [1.967, 6.937, -5.903], [1.995, 1.397, -5.885], [1.96, 2.772, -3.921], [1.96, 8.317, -3.921], [5.881, 2.772, -3.921], [5.881, 8.317, -3.921], [0.0, 9.703, -3.921], [0.0, 4.158, -3.921], [3.921, 9.703, -3.921], [3.921, 4.158, -3.921], [3.921, 5.545, -1.96], [3.921, 0.0, -1.96], [0.0, 5.545, -1.96], [0.0, 0.0, -1.96], [1.96, 1.386, -1.96], [1.96, 6.931, -1.96], [5.881, 1.386, -1.96], [5.881, 6.931, -1.96], [5.881, 8.317, 0.0], [5.881, 2.772, 0.0], [1.96, 8.317, 0.0], [1.96, 2.772, 0.0], [3.921, 4.158, 0.0], [3.921, 9.703, 0.0], [0.0, 4.158, 0.0], [0.0, 9.703, 0.0], [0.0, 0.0, 1.96], [0.0, 5.545, 1.96], [3.921, 0.0, 1.96], [3.921, 5.545, 1.96], [5.881, 6.931, 1.96], [5.881, 1.386, 1.96], [1.96, 6.931, 1.96], [1.96, 1.386, 1.96], [1.96, 2.772, 3.921], [1.96, 8.317, 3.921], [5.881, 2.772, 3.921], [5.881, 8.317, 3.921], [0.0, 9.703, 3.921], [0.0, 4.158, 3.921], [3.921, 9.703, 3.921], [3.921, 4.158, 3.921], [3.91, 5.542, 5.882], [3.909, -0.023, 5.915], [0.022, 5.556, 5.868], [0.001, 0.017, 5.861], [1.97, 1.384, 5.878], [1.974, 6.954, 5.917], [5.859, 1.376, 5.873], [5.879, 6.911, 5.857], [0.008, 4.118, 7.777], [3.893, 4.183, 7.863], [5.877, 2.81, 7.792], [0.001, 9.716, 7.798], [5.889, 8.314, 7.785], [3.944, 9.681, 7.914], [1.975, 2.736, 7.858], [1.934, 8.338, 7.916], [7.691, 5.511, 9.689], [6.048, 1.418, 9.708], [3.839, 5.651, 9.797], [5.859, 7.034, 9.797], [2.017, 1.27, 9.798], [4.096, 11.132, 9.855], [0.003, 10.928, 9.867], [1.773, 6.914, 9.885], [0.012, 4.148, 11.64], [3.95, 4.136, 11.654], [6.897, 8.964, 11.711], [5.82, 2.725, 11.706], [1.878, 2.73, 11.712], [4.724, 10.674, 12.206], [1.16, 10.687, 12.259], [4.752, 7.262, 12.275], [1.175, 7.268, 12.295], [0.969, 5.284, 13.654], [4.953, 1.605, 13.66], [1.016, 1.606, 13.685], [4.905, 5.258, 13.702], [1.025, 8.963, 13.89], [4.896, 8.992, 13.903], [6.892, 10.824, 14.368], [6.864, 7.133, 14.365], [2.953, 3.437, 14.376], [6.877, 3.439, 14.39], [2.965, 10.861, 14.424], [2.947, 7.099, 14.429], [4.926, 1.61, 16.439], [0.984, 5.266, 16.445], [1.008, 1.608, 16.445], [4.899, 5.269, 16.46], [0.997, 8.98, 16.552], [4.914, 8.993, 16.557], [6.867, 7.116, 17.235], [6.875, 3.437, 17.222], [6.886, 10.852, 17.233], [2.95, 7.117, 17.257], [2.954, 3.435, 17.222], [2.958, 10.852, 17.253], [4.919, 7.113, 18.947], [4.909, 3.434, 18.928], [4.924, 10.858, 18.943], [0.985, 7.111, 18.945], [0.999, 3.437, 18.929], [0.99, 10.856, 18.946], [6.876, 8.986, 19.003], [6.869, 5.272, 18.997], [6.884, 1.603, 18.998], [2.954, 8.988, 19.006], [2.952, 5.26, 19.006], [2.955, 1.614, 19.008], [4.918, 8.986, 20.701], [4.915, 5.278, 20.71], [4.916, 1.597, 20.71], [0.993, 8.984, 20.702], [0.993, 5.28, 20.71], [0.994, 1.598, 20.713], [6.875, 7.133, 21.498], [6.875, 3.437, 21.506], [6.876, 10.836, 21.502], [2.955, 7.136, 21.497], [2.955, 3.437, 21.505], [2.955, 10.833, 21.501], [4.916, 8.982, 23.549], [4.914, 5.29, 23.556], [4.917, 1.59, 23.556], [0.994, 8.982, 23.549], [0.993, 5.29, 23.556], [0.996, 1.591, 23.556], [6.875, 7.142, 24.341], [6.874, 3.443, 24.357], [6.876, 10.819, 24.348], [2.954, 7.142, 24.34], [2.953, 3.443, 24.357], [2.955, 10.819, 24.347], [4.915, 7.153, 26.049], [4.908, 3.451, 26.06], [4.916, 10.815, 26.058], [0.996, 7.153, 26.05], [0.987, 3.452, 26.06], [0.996, 10.815, 26.058], [6.879, 8.967, 26.131], [6.875, 5.316, 26.112], [6.873, 1.572, 26.104], [2.959, 8.967, 26.131], [2.955, 5.317, 26.112], [2.952, 1.571, 26.104], [4.925, 8.961, 27.84], [4.914, 5.326, 27.809], [4.908, 1.589, 27.815], [1.004, 8.961, 27.84], [0.994, 5.326, 27.81], [0.988, 1.589, 27.815]]}}, {"contact_face": "(001)", "contact_strains_percent": [6.6, 0.5], "area_angstrom2": 87.0, "formula": "Ge52Si88V24Zr36", "electron_barrier_eV": 0.66, "hole_barrier_eV": 0.37, "interface_energy_J_per_m2": 0.9, "k_mesh": [6, 2, 1], "largest_force_eV_per_angstrom": 0.097, "relaxation_settled": true, "thickest_mixed_layer_angstrom": 0.0, "contact_atoms": 96, "contact_atoms_over_3.6_angstrom_from_the_semiconductors": 72, "structure_from_the_learned_potential": {"lattice_angstrom": [[0.0, 5.545, 0.0], [-15.682, 0.0, 0.0], [1.907, -0.38, 45.115]], "species": ["Zr", "Zr", "Zr", "Zr", "Zr", "Zr", "Zr", "Zr", "Zr", "Zr", "Zr", "Zr", "Si", "Si", "Si", "Si", "Si", "Si", "Si", "Ge", "Si", "Ge", "Si", "Ge", "Ge", "Si", "Si", "Ge", "Si", "Ge", "Si", "Ge", "Ge", "Si", "Si", "Si", "Ge", "Ge", "Ge", "Si", "Si", "Ge", "Si", "Si", "Si", "Si", "Ge", "Ge", "Ge", "Ge", "Si", "Si", "Si", "Si", "Ge", "Ge", "Ge", "Ge", "Si", "Si", "Si", "Si", "Ge", "Ge", "Ge", "Ge", "Si", "Si", "Si", "Si", "Ge", "Ge", "Ge", "Ge", "Si", "Si", "Si", "Si", "Ge", "Ge", "Ge", "Ge", "Si", "Si", "Si", "Si", "Ge", "Ge", "Ge", "Ge", "Si", "Si", "Si", "Si", "Ge", "Ge", "Ge", "Ge", "Ge", "Ge", "Si", "Ge", "Ge", "Si", "Si", "Si", "Ge", "Si", "Si", "Ge", "Si", "Si", "Ge", "Ge", "Ge", "Ge", "Si", "Ge", "Ge", "Si", "Si", "Si", "Si", "Si", "Si", "Si", "Si", "Si", "Zr", "Zr", "Zr", "Zr", "Zr", "Zr", "Zr", "Zr", "Zr", "Zr", "Zr", "Zr", "Si", "Si", "Si", "Si", "Si", "Si", "V", "V", "V", "V", "V", "V", "V", "V", "V", "V", "V", "V", "Si", "Si", "Si", "Si", "Si", "Si", "Zr", "Zr", "Zr", "Zr", "Zr", "Zr", "Zr", "Zr", "Zr", "Zr", "Zr", "Zr", "Si", "Si", "Si", "Si", "Si", "Si", "V", "V", "V", "V", "V", "V", "V", "V", "V", "V", "V", "V", "Si", "Si", "Si", "Si", "Si", "Si"], "cartesian_positions_angstrom": [[-1.261, 2.269, -16.575], [-6.476, 2.266, -16.567], [-3.869, 5.004, -16.548], [-9.089, 5.02, -16.556], [-14.332, 5.023, -16.542], [-11.71, 2.273, -16.511], [-1.221, 4.932, -14.466], [-6.502, 4.917, -14.455], [-14.322, 2.301, -14.431], [-9.115, 2.302, -14.424], [-11.71, 5.072, -14.412], [-3.866, 2.402, -14.353], [-6.496, 2.052, -13.891], [-1.243, 2.068, -13.888], [-3.861, 5.242, -13.838], [-9.09, 5.156, -13.827], [-14.33, 5.158, -13.8], [-11.726, 2.268, -13.74], [-15.519, 4.207, -11.929], [-7.932, 4.199, -11.862], [-5.879, 2.883, -11.821], [-1.937, 2.936, -11.772], [-3.962, 4.228, -11.764], [-10.014, 2.76, -11.736], [-13.523, 2.777, -11.728], [-11.76, 4.408, -11.698], [-15.614, 5.51, -9.917], [-5.912, 1.407, -9.873], [-3.922, 5.589, -9.859], [-1.9, 1.349, -9.847], [-7.879, 5.566, -9.849], [-13.699, 1.367, -9.742], [-9.823, 1.374, -9.73], [-11.76, 5.557, -9.708], [-5.879, 2.774, -7.883], [-1.949, 2.756, -7.886], [-3.912, 4.163, -7.892], [-0.001, 4.167, -7.895], [-7.826, 4.181, -7.87], [-13.736, 2.771, -7.818], [-9.785, 2.787, -7.815], [-11.763, 4.137, -7.794], [-11.762, 0.007, -5.866], [-7.827, 0.002, -5.889], [-3.916, -0.007, -5.904], [-0.011, -0.01, -5.904], [-13.733, 1.378, -5.87], [-9.788, 1.383, -5.871], [-5.869, 1.395, -5.9], [-1.96, 1.392, -5.896], [-9.802, 2.772, -3.921], [-5.881, 2.772, -3.921], [-1.96, 2.772, -3.921], [-13.722, 2.772, -3.921], [-11.762, 4.158, -3.921], [-7.841, 4.158, -3.921], [-3.921, 4.158, -3.921], [0.0, 4.158, -3.921], [-7.841, 0.0, -1.96], [-3.921, 0.0, -1.96], [0.0, 0.0, -1.96], [-11.762, 0.0, -1.96], [-9.802, 1.386, -1.96], [-5.881, 1.386, -1.96], [-1.96, 1.386, -1.96], [-13.722, 1.386, -1.96], [-5.881, 2.772, 0.0], [-1.96, 2.772, 0.0], [-13.722, 2.772, 0.0], [-9.802, 2.772, 0.0], [-7.841, 4.158, 0.0], [-3.921, 4.158, 0.0], [0.0, 4.158, 0.0], [-11.762, 4.158, 0.0], [-3.921, 0.0, 1.96], [0.0, 0.0, 1.96], [-11.762, 0.0, 1.96], [-7.841, 0.0, 1.96], [-5.881, 1.386, 1.96], [-1.96, 1.386, 1.96], [-13.722, 1.386, 1.96], [-9.802, 1.386, 1.96], [-1.96, 2.772, 3.921], [-13.722, 2.772, 3.921], [-9.802, 2.772, 3.921], [-5.881, 2.772, 3.921], [-3.921, 4.158, 3.921], [0.0, 4.158, 3.921], [-11.762, 4.158, 3.921], [-7.841, 4.158, 3.921], [-0.006, -0.006, 5.895], [-11.776, 0.002, 5.874], [-7.834, 0.002, 5.874], [-3.921, -0.007, 5.896], [-1.962, 1.392, 5.9], [-13.734, 1.388, 5.896], [-9.804, 1.378, 5.867], [-5.874, 1.389, 5.897], [-11.781, 4.147, 7.82], [-7.831, 4.149, 7.821], [-9.807, 2.785, 7.802], [-15.673, 4.161, 7.873], [-3.938, 4.161, 7.875], [-1.965, 2.771, 7.882], [-13.73, 2.748, 7.886], [-5.885, 2.749, 7.888], [-9.809, 1.355, 9.704], [-11.754, 5.55, 9.757], [-7.865, 5.55, 9.76], [-1.966, 1.306, 9.809], [-15.629, 5.551, 9.844], [-3.988, 5.553, 9.845], [-13.67, 1.408, 9.897], [-5.946, 1.408, 9.9], [-11.585, 4.195, 11.701], [-8.031, 4.187, 11.701], [-9.812, 2.564, 11.735], [-15.674, 4.032, 11.736], [-3.941, 4.037, 11.737], [-1.969, 2.679, 11.775], [-13.572, 2.772, 11.963], [-6.039, 2.773, 11.966], [-9.809, 4.595, 13.724], [-12.422, 1.758, 13.81], [-7.188, 1.755, 13.812], [-1.966, 1.679, 13.845], [-15.013, 4.845, 13.886], [-4.599, 4.85, 13.889], [-1.966, 4.511, 14.34], [-9.804, 1.816, 14.417], [-7.202, 4.607, 14.424], [-12.41, 4.61, 14.428], [-15.005, 1.981, 14.468], [-4.607, 1.985, 14.468], [-9.804, 4.623, 16.505], [-12.426, 1.884, 16.546], [-7.182, 1.883, 16.548], [-1.963, 1.903, 16.551], [-15.036, 4.64, 16.573], [-4.572, 4.641, 16.574], [-4.579, 1.881, 17.264], [-1.964, 4.653, 17.233], [-9.805, 1.863, 17.25], [-7.197, 4.644, 17.258], [-15.031, 1.881, 17.264], [-12.414, 4.644, 17.258], [-5.892, 3.264, 19.019], [-3.267, 0.489, 19.009], [-11.107, 3.255, 19.009], [-8.504, 0.48, 19.01], [-0.664, 3.272, 19.011], [-13.722, 0.492, 19.014], [-5.892, 0.492, 19.014], [-3.267, 3.273, 19.011], [-11.108, 0.48, 19.01], [-8.506, 3.255, 19.009], [-0.664, 0.489, 19.009], [-13.721, 3.264, 19.018], [-7.195, 1.871, 20.748], [-4.578, 4.65, 20.747], [-12.416, 1.872, 20.747], [-9.805, 4.64, 20.748], [-1.964, 1.877, 20.745], [-15.033, 4.65, 20.747], [-4.579, 1.877, 21.52], [-1.964, 4.652, 21.522], [-9.805, 1.871, 21.52], [-7.192, 4.646, 21.52], [-15.031, 1.877, 21.519], [-12.418, 4.647, 21.519], [-7.19, 1.876, 23.597], [-4.577, 4.648, 23.597], [-12.416, 1.877, 23.596], [-9.803, 4.651, 23.596], [-1.962, 1.875, 23.595], [-15.03, 4.65, 23.596], [-4.576, 1.874, 24.365], [-1.963, 4.648, 24.366], [-9.804, 1.879, 24.363], [-7.192, 4.649, 24.365], [-15.031, 1.876, 24.364], [-12.414, 4.651, 24.362], [-5.889, 3.262, 26.093], [-3.266, 0.491, 26.101], [-11.106, 3.269, 26.098], [-8.504, 0.496, 26.099], [-0.662, 3.257, 26.098], [-13.72, 0.489, 26.094], [-5.887, 0.487, 26.097], [-3.266, 3.255, 26.099], [-11.107, 0.495, 26.099], [-8.504, 3.266, 26.1], [-0.661, 0.494, 26.099], [-13.719, 3.265, 26.091], [-7.194, 1.876, 27.853], [-4.574, 4.643, 27.853], [-12.412, 1.88, 27.85], [-9.805, 4.654, 27.862], [-1.962, 1.873, 27.874], [-15.029, 4.647, 27.846]]}, "structure_relaxed_in_r2scan": {"lattice_angstrom": [[0.0, 5.545, 0.0], [-15.682, 0.0, 0.0], [1.917, -0.405, 45.142]], "species": ["Zr", "Zr", "Zr", "Zr", "Zr", "Zr", "Zr", "Zr", "Zr", "Zr", "Zr", "Zr", "Si", "Si", "Si", "Si", "Si", "Si", "Si", "Ge", "Si", "Ge", "Si", "Ge", "Ge", "Si", "Si", "Ge", "Si", "Ge", "Si", "Ge", "Ge", "Si", "Si", "Si", "Ge", "Ge", "Ge", "Si", "Si", "Ge", "Si", "Si", "Si", "Si", "Ge", "Ge", "Ge", "Ge", "Si", "Si", "Si", "Si", "Ge", "Ge", "Ge", "Ge", "Si", "Si", "Si", "Si", "Ge", "Ge", "Ge", "Ge", "Si", "Si", "Si", "Si", "Ge", "Ge", "Ge", "Ge", "Si", "Si", "Si", "Si", "Ge", "Ge", "Ge", "Ge", "Si", "Si", "Si", "Si", "Ge", "Ge", "Ge", "Ge", "Si", "Si", "Si", "Si", "Ge", "Ge", "Ge", "Ge", "Ge", "Ge", "Si", "Ge", "Ge", "Si", "Si", "Si", "Ge", "Si", "Si", "Ge", "Si", "Si", "Ge", "Ge", "Ge", "Ge", "Si", "Ge", "Ge", "Si", "Si", "Si", "Si", "Si", "Si", "Si", "Si", "Si", "Zr", "Zr", "Zr", "Zr", "Zr", "Zr", "Zr", "Zr", "Zr", "Zr", "Zr", "Zr", "Si", "Si", "Si", "Si", "Si", "Si", "V", "V", "V", "V", "V", "V", "V", "V", "V", "V", "V", "V", "Si", "Si", "Si", "Si", "Si", "Si", "Zr", "Zr", "Zr", "Zr", "Zr", "Zr", "Zr", "Zr", "Zr", "Zr", "Zr", "Zr", "Si", "Si", "Si", "Si", "Si", "Si", "V", "V", "V", "V", "V", "V", "V", "V", "V", "V", "V", "V", "Si", "Si", "Si", "Si", "Si", "Si"], "cartesian_positions_angstrom": [[-1.268, 2.301, -16.554], [-6.494, 2.301, -16.547], [-3.88, 5.012, -16.536], [-9.093, 5.043, -16.494], [-14.353, 5.049, -16.491], [-11.723, 2.296, -16.415], [-1.243, 5.003, -14.481], [-6.511, 4.998, -14.474], [-14.335, 2.319, -14.424], [-9.116, 2.329, -14.404], [-11.729, 5.114, -14.421], [-3.875, 2.382, -14.37], [-6.507, 2.106, -13.891], [-1.241, 2.118, -13.897], [-3.875, 5.25, -13.833], [-9.122, 5.195, -13.786], [-14.334, 5.179, -13.768], [-11.735, 2.326, -13.63], [-15.456, 4.189, -11.908], [-7.966, 4.185, -11.876], [-5.88, 2.876, -11.803], [-1.912, 2.934, -11.767], [-3.953, 4.23, -11.773], [-10.058, 2.788, -11.656], [-13.446, 2.798, -11.661], [-11.743, 4.464, -11.716], [-15.59, 5.492, -9.89], [-5.917, 1.386, -9.878], [-3.919, 5.572, -9.85], [-1.888, 1.337, -9.855], [-7.888, 5.533, -9.834], [-13.682, 1.355, -9.72], [-9.824, 1.355, -9.711], [-11.753, 5.545, -9.681], [-5.88, 2.757, -7.882], [-1.942, 2.746, -7.885], [-3.91, 4.146, -7.892], [0.001, 4.152, -7.881], [-7.823, 4.158, -7.86], [-13.733, 2.766, -7.804], [-9.777, 2.776, -7.801], [-11.758, 4.118, -7.792], [-11.758, -0.002, -5.868], [-7.824, -0.001, -5.889], [-3.914, -0.016, -5.904], [-0.009, -0.009, -5.9], [-13.731, 1.372, -5.864], [-9.787, 1.376, -5.865], [-5.867, 1.387, -5.898], [-1.962, 1.386, -5.896], [-9.802, 2.772, -3.921], [-5.881, 2.772, -3.921], [-1.96, 2.772, -3.921], [-13.722, 2.772, -3.921], [-11.762, 4.158, -3.921], [-7.841, 4.158, -3.921], [-3.921, 4.158, -3.921], [0.0, 4.158, -3.921], [-7.841, 0.0, -1.96], [-3.921, 0.0, -1.96], [0.0, 0.0, -1.96], [-11.762, 0.0, -1.96], [-9.802, 1.386, -1.96], [-5.881, 1.386, -1.96], [-1.96, 1.386, -1.96], [-13.722, 1.386, -1.96], [-5.881, 2.772, 0.0], [-1.96, 2.772, 0.0], [-13.722, 2.772, 0.0], [-9.802, 2.772, 0.0], [-7.841, 4.158, 0.0], [-3.921, 4.158, 0.0], [0.0, 4.158, 0.0], [-11.762, 4.158, 0.0], [-3.921, 0.0, 1.96], [0.0, 0.0, 1.96], [-11.762, 0.0, 1.96], [-7.841, 0.0, 1.96], [-5.881, 1.386, 1.96], [-1.96, 1.386, 1.96], [-13.722, 1.386, 1.96], [-9.802, 1.386, 1.96], [-1.96, 2.772, 3.921], [-13.722, 2.772, 3.921], [-9.802, 2.772, 3.921], [-5.881, 2.772, 3.921], [-3.921, 4.158, 3.921], [0.0, 4.158, 3.921], [-11.762, 4.158, 3.921], [-7.841, 4.158, 3.921], [-0.009, -0.002, 5.894], [-11.773, 0.007, 5.868], [-7.834, 0.008, 5.868], [-3.916, -0.002, 5.894], [-1.962, 1.399, 5.899], [-13.735, 1.386, 5.891], [-9.804, 1.384, 5.863], [-5.872, 1.386, 5.891], [-11.783, 4.152, 7.807], [-7.827, 4.153, 7.806], [-9.805, 2.802, 7.789], [-15.67, 4.17, 7.875], [-3.94, 4.17, 7.875], [-1.964, 2.78, 7.884], [-13.729, 2.767, 7.865], [-5.881, 2.768, 7.865], [-9.806, 1.369, 9.666], [-11.738, 5.566, 9.731], [-7.875, 5.568, 9.731], [-1.964, 1.323, 9.817], [-15.62, 5.561, 9.851], [-3.992, 5.562, 9.85], [-13.653, 1.43, 9.869], [-5.959, 1.431, 9.869], [-11.516, 4.174, 11.635], [-8.097, 4.173, 11.632], [-9.807, 2.518, 11.727], [-15.66, 4.034, 11.735], [-3.953, 4.035, 11.734], [-1.965, 2.687, 11.774], [-13.514, 2.794, 11.927], [-6.099, 2.796, 11.927], [-9.806, 4.574, 13.609], [-12.411, 1.74, 13.76], [-7.199, 1.738, 13.761], [-1.964, 1.694, 13.835], [-15.005, 4.815, 13.881], [-4.604, 4.816, 13.882], [-1.964, 4.561, 14.359], [-9.806, 1.812, 14.412], [-7.194, 4.598, 14.405], [-12.416, 4.6, 14.407], [-15.006, 1.932, 14.467], [-4.604, 1.932, 14.468], [-9.805, 4.633, 16.399], [-12.434, 1.878, 16.48], [-7.175, 1.877, 16.481], [-1.963, 1.925, 16.53], [-15.031, 4.63, 16.537], [-4.578, 4.63, 16.537], [-4.577, 1.866, 17.275], [-1.964, 4.671, 17.243], [-9.805, 1.875, 17.248], [-7.205, 4.643, 17.261], [-15.033, 1.866, 17.274], [-12.405, 4.644, 17.262], [-5.901, 3.248, 19.0], [-3.261, 0.497, 19.006], [-11.099, 3.268, 19.0], [-8.508, 0.488, 18.989], [-0.663, 3.28, 18.992], [-13.713, 0.477, 19.001], [-5.897, 0.476, 19.001], [-3.265, 3.28, 18.992], [-11.102, 0.489, 18.99], [-8.511, 3.267, 19.001], [-0.667, 0.498, 19.005], [-13.709, 3.25, 19.0], [-7.195, 1.869, 20.729], [-4.58, 4.648, 20.728], [-12.415, 1.87, 20.728], [-9.805, 4.652, 20.735], [-1.964, 1.887, 20.733], [-15.03, 4.648, 20.728], [-4.58, 1.879, 21.541], [-1.964, 4.654, 21.541], [-9.805, 1.877, 21.534], [-7.192, 4.642, 21.539], [-15.03, 1.879, 21.539], [-12.418, 4.644, 21.538], [-7.192, 1.88, 23.587], [-4.58, 4.648, 23.586], [-12.417, 1.882, 23.586], [-9.805, 4.645, 23.59], [-1.964, 1.875, 23.584], [-15.03, 4.648, 23.584], [-4.581, 1.879, 24.402], [-1.964, 4.642, 24.394], [-9.804, 1.869, 24.392], [-7.195, 4.653, 24.398], [-15.03, 1.88, 24.397], [-12.415, 4.656, 24.398], [-5.902, 3.277, 26.133], [-3.262, 0.486, 26.124], [-11.1, 3.255, 26.124], [-8.507, 0.488, 26.14], [-0.663, 3.248, 26.134], [-13.714, 0.508, 26.125], [-5.897, 0.501, 26.129], [-3.265, 3.25, 26.138], [-11.102, 0.489, 26.138], [-8.511, 3.255, 26.128], [-0.668, 0.488, 26.121], [-13.708, 3.278, 26.126], [-7.205, 1.876, 27.872], [-4.575, 4.66, 27.858], [-12.406, 1.88, 27.866], [-9.806, 4.646, 27.88], [-1.965, 1.859, 27.884], [-15.035, 4.662, 27.85]]}}, {"contact_face": "(101)", "contact_strains_percent": [0.5, -3.4], "area_angstrom2": 87.0, "formula": "Ge51Si76V24Zr33", "electron_barrier_eV": 0.62, "hole_barrier_eV": 0.42, "interface_energy_J_per_m2": 1.04, "rough_electron_barriers_at_the_semiconductors_upper_and_lower_faces_from_the_field_in_its_middle_eV": [0.47, 0.77], "depth_of_the_deepest_atom_whose_bonding_differs_from_the_bulks_angstrom": 3.9, "k_mesh": [4, 2, 1], "largest_force_eV_per_angstrom": 0.119, "relaxation_settled": true, "thickest_mixed_layer_angstrom": 2.6, "contact_atoms": 81, "contact_atoms_over_3.6_angstrom_from_the_semiconductors": 51, "structure_from_the_learned_potential": {"lattice_angstrom": [[7.841, 0.0, 0.0], [0.0, 11.089, 0.0], [-1.653, -4.039, 40.136]], "species": ["V", "V", "V", "Si", "Si", "Si", "Si", "Si", "Si", "V", "V", "V", "Zr", "Zr", "Zr", "Zr", "Zr", "Zr", "Si", "Si", "Ge", "Si", "Ge", "Ge", "Ge", "Si", "Zr", "Ge", "Si", "Ge", "Ge", "Si", "Si", "Si", "Ge", "Si", "Ge", "Si", "Si", "Ge", "Ge", "Ge", "Si", "Si", "Si", "Si", "Si", "Ge", "Ge", "Ge", "Ge", "Si", "Si", "Si", "Si", "Ge", "Ge", "Ge", "Ge", "Si", "Si", "Si", "Si", "Ge", "Ge", "Ge", "Ge", "Si", "Si", "Si", "Si", "Ge", "Ge", "Ge", "Ge", "Si", "Si", "Si", "Si", "Ge", "Ge", "Ge", "Ge", "Si", "Si", "Si", "Si", "Ge", "Ge", "Ge", "Ge", "Si", "Si", "Si", "Si", "Ge", "Ge", "Ge", "Ge", "Ge", "Ge", "Si", "Ge", "Ge", "Si", "Si", "Si", "Si", "Ge", "Si", "Ge", "Zr", "Si", "Ge", "Zr", "Ge", "Si", "Ge", "Ge", "Si", "Si", "Ge", "Si", "Si", "Zr", "Zr", "Zr", "Zr", "Zr", "Zr", "V", "V", "V", "Si", "Si", "Si", "Si", "Si", "Si", "V", "V", "V", "Zr", "Zr", "Zr", "Zr", "Zr", "Zr", "V", "V", "V", "Si", "Si", "Si", "Si", "Si", "Si", "V", "V", "V", "Zr", "Zr", "Zr", "Zr", "Zr", "Zr", "V", "V", "V", "Si", "Si", "Si", "Si", "Si", "Si", "V", "V", "V", "Zr", "Zr", "Zr", "Zr", "Zr", "Zr"], "cartesian_positions_angstrom": [[4.753, 2.639, -16.197], [4.775, 6.327, -16.194], [4.739, 10.066, -16.167], [2.348, 2.636, -15.411], [2.382, 6.37, -15.39], [2.332, 10.02, -15.352], [6.292, 8.209, -15.278], [6.315, 4.425, -15.28], [6.298, 0.83, -15.251], [3.907, 0.859, -14.577], [3.92, 4.462, -14.591], [3.907, 8.219, -14.583], [1.014, 4.495, -13.988], [0.899, 0.788, -13.948], [0.912, 8.146, -13.824], [5.966, 6.292, -13.38], [5.894, 10.091, -13.311], [5.983, 2.579, -13.088], [3.016, 2.606, -13.079], [3.045, 6.36, -13.074], [3.071, 10.278, -12.914], [0.916, 2.511, -11.836], [4.341, 4.405, -11.833], [0.586, 9.915, -11.745], [7.446, 4.547, -11.669], [6.637, 8.176, -11.632], [3.845, 8.287, -11.331], [5.851, 1.372, -10.256], [3.886, 10.958, -10.112], [1.923, 1.396, -9.848], [1.926, 7.009, -9.841], [7.828, 11.092, -9.776], [3.92, 5.599, -9.783], [7.861, 5.581, -9.638], [5.951, 7.016, -9.593], [5.893, 2.65, -8.063], [3.876, 9.785, -7.922], [1.967, 8.317, -7.817], [2.006, 2.769, -7.88], [0.013, 9.717, -7.81], [3.99, 4.126, -7.865], [7.84, 4.076, -7.808], [5.848, 8.429, -7.712], [0.007, 0.031, -5.875], [-0.01, 5.521, -5.884], [3.923, 0.014, -5.901], [3.93, 5.522, -5.896], [5.874, 6.925, -5.853], [5.878, 1.41, -5.948], [1.963, 6.912, -5.876], [1.981, 1.405, -5.889], [1.96, 2.772, -3.921], [1.96, 8.317, -3.921], [5.881, 2.772, -3.921], [5.881, 8.317, -3.921], [0.0, 9.703, -3.921], [0.0, 4.158, -3.921], [3.921, 9.703, -3.921], [3.921, 4.158, -3.921], [3.921, 5.545, -1.96], [3.921, 0.0, -1.96], [0.0, 5.545, -1.96], [0.0, 0.0, -1.96], [1.96, 1.386, -1.96], [1.96, 6.931, -1.96], [5.881, 1.386, -1.96], [5.881, 6.931, -1.96], [5.881, 8.317, 0.0], [5.881, 2.772, 0.0], [1.96, 8.317, 0.0], [1.96, 2.772, 0.0], [3.921, 4.158, 0.0], [3.921, 9.703, 0.0], [0.0, 4.158, 0.0], [0.0, 9.703, 0.0], [0.0, 0.0, 1.96], [0.0, 5.545, 1.96], [3.921, 0.0, 1.96], [3.921, 5.545, 1.96], [5.881, 6.931, 1.96], [5.881, 1.386, 1.96], [1.96, 6.931, 1.96], [1.96, 1.386, 1.96], [1.96, 2.772, 3.921], [1.96, 8.317, 3.921], [5.881, 2.772, 3.921], [5.881, 8.317, 3.921], [0.0, 9.703, 3.921], [0.0, 4.158, 3.921], [3.921, 9.703, 3.921], [3.921, 4.158, 3.921], [3.948, 5.595, 5.826], [3.902, -0.025, 5.886], [0.002, 5.525, 5.916], [-0.027, -0.011, 5.888], [1.943, 1.364, 5.887], [1.943, 6.92, 5.844], [5.872, 1.374, 5.908], [5.901, 6.971, 5.94], [3.977, 4.138, 7.663], [7.664, 9.747, 7.892], [1.84, 8.318, 7.803], [3.872, 9.7, 7.887], [7.928, 4.116, 7.889], [2.086, 2.692, 7.894], [5.817, 8.206, 8.046], [5.937, 2.798, 7.859], [-0.331, 0.188, 9.84], [3.465, 0.998, 9.146], [3.952, 5.428, 9.628], [1.947, 6.767, 9.685], [2.002, 9.8, 10.12], [7.848, 5.26, 10.028], [5.895, 6.787, 10.111], [1.159, 2.287, 10.644], [5.797, 2.002, 10.158], [4.523, 9.632, 11.146], [3.382, 3.977, 11.4], [7.42, 9.42, 11.44], [3.307, 0.573, 11.588], [3.154, 7.766, 11.609], [0.964, 4.406, 12.402], [1.061, 0.402, 12.581], [0.974, 7.804, 12.785], [5.971, 4.1, 12.624], [5.914, 0.463, 12.654], [5.795, 7.804, 12.809], [3.021, 9.693, 13.594], [3.058, 5.988, 13.596], [3.121, 2.33, 13.549], [7.969, 2.33, 13.978], [7.937, 5.96, 14.177], [7.932, 9.758, 14.149], [5.581, 2.312, 14.73], [5.554, 5.923, 14.778], [5.557, 9.727, 14.819], [1.644, 0.513, 14.946], [1.65, 4.113, 14.951], [1.624, 7.848, 15.047], [7.108, 4.08, 15.699], [7.097, 0.522, 15.709], [7.055, 7.842, 15.734], [4.1, 4.123, 16.179], [4.106, 7.84, 16.165], [4.098, 0.482, 16.166], [1.492, 5.961, 16.919], [1.49, 9.739, 16.906], [1.496, 2.306, 16.919], [6.327, 5.961, 17.279], [6.323, 9.735, 17.295], [6.286, 2.302, 17.328], [7.826, 4.131, 18.179], [7.839, 7.848, 18.154], [7.827, 0.476, 18.182], [3.978, 5.988, 18.193], [3.973, 9.701, 18.189], [3.954, 2.301, 18.222], [5.482, 4.144, 19.051], [5.499, 7.843, 18.995], [5.479, 0.46, 19.047], [2.466, 4.154, 19.518], [2.475, 7.845, 19.496], [2.465, 0.454, 19.516], [7.716, 5.997, 20.171], [7.714, 9.695, 20.171], [7.713, 2.309, 20.2], [4.696, 6.004, 20.666], [4.697, 9.684, 20.662], [4.696, 2.309, 20.694], [6.226, 4.158, 21.513], [6.225, 7.84, 21.476], [6.228, 0.453, 21.499], [2.347, 6.004, 21.512], [2.338, 9.685, 21.504], [2.346, 2.306, 21.518], [3.874, 4.164, 22.38], [3.876, 7.849, 22.373], [3.878, 0.441, 22.362], [0.856, 4.165, 22.797], [0.845, 7.832, 22.789], [0.859, 0.459, 22.798], [6.098, 6.013, 23.536], [6.118, 9.681, 23.504], [6.11, 2.302, 23.557]]}, "structure_relaxed_in_r2scan": {"lattice_angstrom": [[7.841, 0.0, 0.0], [0.0, 11.089, 0.0], [-1.579, -4.027, 40.107]], "species": ["V", "V", "V", "Si", "Si", "Si", "Si", "Si", "Si", "V", "V", "V", "Zr", "Zr", "Zr", "Zr", "Zr", "Zr", "Si", "Si", "Ge", "Si", "Ge", "Ge", "Ge", "Si", "Zr", "Ge", "Si", "Ge", "Ge", "Si", "Si", "Si", "Ge", "Si", "Ge", "Si", "Si", "Ge", "Ge", "Ge", "Si", "Si", "Si", "Si", "Si", "Ge", "Ge", "Ge", "Ge", "Si", "Si", "Si", "Si", "Ge", "Ge", "Ge", "Ge", "Si", "Si", "Si", "Si", "Ge", "Ge", "Ge", "Ge", "Si", "Si", "Si", "Si", "Ge", "Ge", "Ge", "Ge", "Si", "Si", "Si", "Si", "Ge", "Ge", "Ge", "Ge", "Si", "Si", "Si", "Si", "Ge", "Ge", "Ge", "Ge", "Si", "Si", "Si", "Si", "Ge", "Ge", "Ge", "Ge", "Ge", "Ge", "Si", "Ge", "Ge", "Si", "Si", "Si", "Si", "Ge", "Si", "Ge", "Zr", "Si", "Ge", "Zr", "Ge", "Si", "Ge", "Ge", "Si", "Si", "Ge", "Si", "Si", "Zr", "Zr", "Zr", "Zr", "Zr", "Zr", "V", "V", "V", "Si", "Si", "Si", "Si", "Si", "Si", "V", "V", "V", "Zr", "Zr", "Zr", "Zr", "Zr", "Zr", "V", "V", "V", "Si", "Si", "Si", "Si", "Si", "Si", "V", "V", "V", "Zr", "Zr", "Zr", "Zr", "Zr", "Zr", "V", "V", "V", "Si", "Si", "Si", "Si", "Si", "Si", "V", "V", "V", "Zr", "Zr", "Zr", "Zr", "Zr", "Zr"], "cartesian_positions_angstrom": [[4.718, 2.625, -16.197], [4.723, 6.314, -16.174], [4.694, 10.062, -16.188], [2.335, 2.626, -15.398], [2.344, 6.357, -15.384], [2.291, 10.007, -15.36], [6.238, 8.204, -15.298], [6.255, 4.405, -15.283], [6.226, 0.822, -15.267], [3.865, 0.839, -14.529], [3.896, 4.462, -14.563], [3.874, 8.225, -14.616], [0.991, 4.485, -13.985], [0.857, 0.77, -13.966], [0.894, 8.128, -13.809], [5.962, 6.299, -13.416], [5.813, 10.074, -13.336], [5.968, 2.526, -13.064], [2.99, 2.624, -13.067], [3.071, 6.37, -13.101], [2.981, 10.173, -12.948], [0.88, 2.51, -11.845], [4.457, 4.436, -11.82], [0.419, 10.04, -11.789], [7.431, 4.586, -11.675], [6.677, 8.17, -11.661], [3.943, 8.25, -11.274], [5.854, 1.38, -10.236], [3.908, 10.947, -10.094], [1.932, 1.404, -9.859], [1.934, 7.028, -9.898], [7.828, 11.111, -9.718], [3.952, 5.594, -9.771], [7.888, 5.589, -9.622], [5.991, 7.011, -9.578], [5.892, 2.656, -8.049], [3.868, 9.783, -7.906], [1.979, 8.286, -7.829], [2.021, 2.782, -7.884], [0.029, 9.698, -7.797], [4.003, 4.144, -7.846], [7.847, 4.075, -7.804], [5.85, 8.428, -7.706], [0.019, 0.026, -5.872], [-0.003, 5.522, -5.88], [3.926, 0.018, -5.892], [3.937, 5.533, -5.881], [5.88, 6.926, -5.848], [5.887, 1.405, -5.947], [1.966, 6.909, -5.873], [1.985, 1.409, -5.894], [1.96, 2.772, -3.921], [1.96, 8.317, -3.921], [5.881, 2.772, -3.921], [5.881, 8.317, -3.921], [0.0, 9.703, -3.921], [0.0, 4.158, -3.921], [3.921, 9.703, -3.921], [3.921, 4.158, -3.921], [3.921, 5.545, -1.96], [3.921, 0.0, -1.96], [0.0, 5.545, -1.96], [0.0, 0.0, -1.96], [1.96, 1.386, -1.96], [1.96, 6.931, -1.96], [5.881, 1.386, -1.96], [5.881, 6.931, -1.96], [5.881, 8.317, 0.0], [5.881, 2.772, 0.0], [1.96, 8.317, 0.0], [1.96, 2.772, 0.0], [3.921, 4.158, 0.0], [3.921, 9.703, 0.0], [0.0, 4.158, 0.0], [0.0, 9.703, 0.0], [0.0, 0.0, 1.96], [0.0, 5.545, 1.96], [3.921, 0.0, 1.96], [3.921, 5.545, 1.96], [5.881, 6.931, 1.96], [5.881, 1.386, 1.96], [1.96, 6.931, 1.96], [1.96, 1.386, 1.96], [1.96, 2.772, 3.921], [1.96, 8.317, 3.921], [5.881, 2.772, 3.921], [5.881, 8.317, 3.921], [0.0, 9.703, 3.921], [0.0, 4.158, 3.921], [3.921, 9.703, 3.921], [3.921, 4.158, 3.921], [3.945, 5.581, 5.835], [3.905, -0.032, 5.891], [-0.007, 5.549, 5.89], [-0.024, -0.013, 5.882], [1.947, 1.359, 5.887], [1.948, 6.927, 5.852], [5.869, 1.369, 5.909], [5.886, 6.976, 5.937], [3.947, 4.109, 7.67], [7.662, 9.77, 7.9], [1.843, 8.333, 7.813], [3.882, 9.724, 7.93], [7.9, 4.154, 7.852], [2.035, 2.697, 7.887], [5.831, 8.203, 8.045], [5.932, 2.792, 7.862], [-0.332, 0.187, 9.866], [3.397, 0.976, 9.142], [3.919, 5.427, 9.604], [1.935, 6.783, 9.689], [1.952, 9.799, 10.218], [7.858, 5.251, 9.992], [5.886, 6.756, 10.104], [1.137, 2.301, 10.697], [5.896, 2.014, 10.171], [4.528, 9.611, 11.123], [3.342, 4.066, 11.452], [7.326, 9.422, 11.461], [3.353, 0.596, 11.581], [3.157, 7.747, 11.612], [0.98, 4.382, 12.473], [1.058, 0.436, 12.567], [0.974, 7.793, 12.769], [5.984, 4.109, 12.616], [5.918, 0.504, 12.635], [5.75, 7.744, 12.819], [3.016, 9.704, 13.577], [3.055, 6.003, 13.618], [3.103, 2.329, 13.547], [7.969, 2.349, 14.0], [7.925, 5.973, 14.161], [7.94, 9.761, 14.079], [5.594, 2.323, 14.735], [5.574, 5.917, 14.815], [5.581, 9.723, 14.802], [1.625, 0.502, 14.939], [1.641, 4.124, 14.964], [1.603, 7.869, 15.03], [7.112, 4.091, 15.717], [7.095, 0.512, 15.699], [7.05, 7.843, 15.726], [4.1, 4.117, 16.177], [4.112, 7.841, 16.152], [4.107, 0.483, 16.146], [1.501, 5.973, 16.919], [1.494, 9.739, 16.897], [1.504, 2.296, 16.919], [6.325, 5.97, 17.325], [6.32, 9.733, 17.308], [6.292, 2.305, 17.341], [7.838, 4.133, 18.182], [7.836, 7.858, 18.148], [7.826, 0.472, 18.168], [3.982, 5.995, 18.189], [3.979, 9.707, 18.176], [3.966, 2.297, 18.211], [5.488, 4.141, 19.031], [5.501, 7.855, 18.995], [5.486, 0.462, 19.037], [2.472, 4.151, 19.493], [2.478, 7.852, 19.471], [2.468, 0.453, 19.492], [7.734, 6.004, 20.164], [7.736, 9.697, 20.163], [7.734, 2.303, 20.196], [4.716, 6.01, 20.646], [4.715, 9.69, 20.651], [4.727, 2.303, 20.665], [6.239, 4.157, 21.489], [6.244, 7.848, 21.457], [6.247, 0.448, 21.485], [2.364, 6.005, 21.487], [2.361, 9.695, 21.485], [2.377, 2.304, 21.501], [3.896, 4.165, 22.342], [3.907, 7.853, 22.304], [3.907, 0.441, 22.32], [0.873, 4.157, 22.768], [0.868, 7.838, 22.765], [0.879, 0.462, 22.778], [6.122, 6.024, 23.51], [6.149, 9.68, 23.498], [6.128, 2.296, 23.53]]}}], "notes_on_the_results": {"notes": ["the chemical potentials given are in the middle of the range that the two crystals allow; the search could add or remove atoms at those, as if from a reservoir, and the interface energy includes what that gained; had the two crystals been their only source, with pure elements left over, the same cells would give about 2.2 J/m², or less if those elements reacted in turn", "in 1 of its 3 cells the two crystals have mixed, so the interface isn't abrupt: the barrier there is that of the mixed layer found, and not of the contact's own crystal and face, and the interface energy includes the heat of that reaction, as far as this thin cell and short search let it go"]}, "run_times": ["structure search with the learned potential PET-MAD, 3 runs (184 to 201 atoms): 938 to 1,042 s each on 16 vCPUs (AMD EPYC).", "r²SCAN relaxation in our DFT code, 3 runs (184 to 201 atoms): 185 to 314 s each on 16 vCPUs (AMD EPYC).", "r²SCAN single point in our DFT code (201 atoms): 322 s on 60 vCPUs (AMD EPYC).", "r²SCAN single point in our DFT code (200 atoms): 136 s on 60 vCPUs (AMD EPYC).", "r²SCAN single point in our DFT code (184 atoms): 216 s on 16 vCPUs (AMD EPYC)."]}